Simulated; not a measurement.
{"formula": "PuOF", "space_group": "P4/nmm", "property": "altermagnetism and spin splitting", "method": {"name": "r²SCAN+U (U = 1 eV on Pu)", "program": "our DFT code", "known_error": "Its classing of a given order agreed with a second analysis for all 137 antiferromagnets in our tests, so it is as sure as the calculated order and structure."}, "notes": ["In the calculated order, spins are opposed in all of the Pu–Pu pairs at 3.75 Å and in none at 3.99 Å. The real crystal's pattern can be another.", "The values leave out spin–orbit coupling.", "The remaining notes are on the crystal's structure and ground state.", "The moments on plutonium are the spins alone, without the orbital moment, which opposes the spin and is usually as large or larger. The real moments on plutonium, and their order, may be quite different, or they may vanish. With five 5f electrons plutonium's real moment is about 1 μB at most, and with six it is zero, so a larger spin here doesn't mean a larger real moment.", "An order of f orbitals can distort a crystal far more here than it really does.", "r²SCAN+U can choose the wrong magnetic order, or give one to a crystal that really has none."], "caution": "The crystal's structure or ground state is in some doubt; see the notes after the results.", "structure": {"origin_choice": 2, "cell": {"a": 3.986, "c": 5.729}, "sites": [["Pu", "2c", 0.25, 0.25, 0.2157], ["O", "2a", 0.75, 0.25, 0], ["F", "2b", 0.75, 0.25, 0.5]], "relaxed_in": "r²SCAN+U (U = 1 eV on Pu)", "starting_structure": "a calculated one from the Materials Project"}, "values": {"is_altermagnet": false, "largest_spin_moment_within_a_sphere_μB": 4.41}, "ground_state": {"method": "r²SCAN+U", "program": "our DFT code", "energy_above_hull_meV_per_atom": 0, "magnetic_order": "antiferromagnetic"}, "repeats": [{"of": "an analysis of altermagnetism", "report": ["VASP calculated it again in r²SCAN+U, from its magnetic order and with no atom moved. The largest moment in an atom's sphere is 4.39 μB, where it was 4.41.", "Spin symmetry: it isn't an altermagnet, since an inversion takes one spin's atoms to the other's, which makes the two spins' bands the same at every k-point. None of the orders that the ground state searched is one.", "VASP made no search of its own for magnetic orders."], "run_times": {"this_calculation": ["Our DFT code, r²SCAN+U single point, 5 runs (6 atoms, spin-polarised): from 16 s (72 k-points, light settings) to 1.9 min (420 k-points) on 4 vCPUs (AMD EPYC), summing to 3.8 min.", "Our DFT code, r²SCAN+U search for the lowest filling of the orbitals, 2 runs (6 atoms, 36 k-points, spin-polarised, light settings): 14 to 18 s each on 4 vCPUs (AMD EPYC)."]}}], "notes_on_the_results": {"notes": ["It isn't an altermagnet, since an inversion takes one spin's atoms to the other's, which makes the two spins' bands the same at every k-point. None of the orders that were searched is one.", "The remaining notes are on the crystal's structure and ground state.", "An order of the f orbitals strains the crystal by up to 1.6% and shifts atoms by up to 0.05 Å, which is averaged out in the structure that is given."]}}